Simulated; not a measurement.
{"series": "the reactions of one O vacancy (at O75, a vacancy of O) in a stack of amorphous Al₂O₃ on amorphous In₃GaZn₂O₈, by the reagent", "what_changes": "the reagent", "about": "These values are gathered from the members' own records, and the series may have further members that aren't given here. A pair of members is compared in the methods that have both. The methods disagree on it if two put it in opposite orders, each by more than any stated margin, and it's otherwise too close to tell if one is within that margin. Signs are counted likewise. A percentage is null where the mean size is within the margin. Agreement between methods doesn't show that they're right.", "quantities": [{"quantity": "the barrier from the start, in eV", "methods_and_checks": ["Plane-wave PAW DFT, with waves that fade out about a cutoff of 510 eV and end at 561, the one k-point (¼, ¼, ¼) and 0.01 eV of Gaussian smearing. A learned potential proposed each route, and r²SCAN and HSE06 each relaxed its ends and its elastic band, unless a member's note says otherwise. The other hybrids are single points on HSE06's path, and the other functionals on r²SCAN's. Each member has its own lowest route, so the partner atoms can differ, as well as what the series changes. A route has a start and an end. Each is this route's own local minimum, with the reactants or the products side by side, and their lowest form can lie well under it. Against 10 measured activation energies of H₂'s reaction with dangling bonds and of the H's loss, with zero-point terms, HSE06 was 0.35 eV off on average (16% of their size). That missed our marks, but beat predicting no change between like cases. The others' mean misses were: HISS 0.36 eV (17%), r²SCAN 0.39 eV (18%). At the Si and Ge of a channel, its barriers counted from H₂ in the gas were on average 0.33 eV too low (21%), and its energies to free an H atom 0.48 eV too high (18%). Some of the measured barriers count from H₂ dissolved in the oxide, which could move that first error by 0.1 eV (6%) either way. Those are all in Si, SiGe, SiC or SiO₂, and no other material's, passivant's or step's energy was checked."], "members": [{"member": "H that leaves", "note": "The step is H in the O vacancy → the vacancy + H on a nearby anion, in a cell of charge +1. In r²SCAN another route's end, with the products placed otherwise, lies 0.54 eV under this one's, so the barrier from there is that much higher.", "r²SCAN": 0.6}, {"member": "a proton that strips its H", "note": "The step is H in the O vacancy + H on a nearby anion → the vacancy + H₂, in a cell of charge +2. The two functionals' paths differ, so only the values on HSE06's are given here. In HSE06 the program warned that an end may lie above its minimum, which would make the barrier from it too low. The two paths differ in whether In21–O72, In26–O198, In36–O224, Zn58–O256, Ga16–O198, In36–O242, In38–O224, In39–O72 and Zn48–O67 change, so some of the functionals' spread may come from that. HSE06's end relaxed to another structure than r²SCAN's, with an atom over 0.7 Å away, so their reaction energies and the barriers from there can't be compared.", "HSE06": 0.38}]}, {"quantity": "the reverse barrier, in eV", "methods_and_checks": [{"for": ["H that leaves", "a proton that strips its H"], "about": "Plane-wave PAW DFT, with waves that fade out about a cutoff of 510 eV and end at 561, the one k-point (¼, ¼, ¼) and 0.01 eV of Gaussian smearing. A learned potential proposed each route, and r²SCAN and HSE06 each relaxed its ends and its elastic band, unless a member's note says otherwise. The other hybrids are single points on HSE06's path, and the other functionals on r²SCAN's. Each member has its own lowest route, so the partner atoms can differ, as well as what the series changes. A route has a start and an end. Each is this route's own local minimum, with the reactants or the products side by side, and their lowest form can lie well under it. Against 10 measured activation energies of H₂'s reaction with dangling bonds and of the H's loss, with zero-point terms, HSE06 was 0.35 eV off on average (16% of their size). That missed our marks, but beat predicting no change between like cases. The others' mean misses were: HISS 0.36 eV (17%), r²SCAN 0.39 eV (18%). At the Si and Ge of a channel, its barriers counted from H₂ in the gas were on average 0.33 eV too low (21%), and its energies to free an H atom 0.48 eV too high (18%). Some of the measured barriers count from H₂ dissolved in the oxide, which could move that first error by 0.1 eV (6%) either way. Those are all in Si, SiGe, SiC or SiO₂, and no other material's, passivant's or step's energy was checked."}, {"for": ["H₂"], "about": "Plane-wave PAW DFT, with waves that fade out about a cutoff of 510 eV and end at 561, the one k-point (¼, ¼, ¼) and 0.01 eV of Gaussian smearing. A learned potential proposed each route, and r²SCAN and HSE06 each relaxed its ends and its elastic band, unless a member's note says otherwise. The other hybrids are single points on HSE06's path, and the other functionals on r²SCAN's. Each member has its own lowest route, so the partner atoms can differ, as well as what the series changes. A route has a start and an end. Each is this route's own local minimum, with the reactants or the products side by side, and their lowest form can lie well under it. A site alone was relaxed once from the clean stack's structure, with no search for lower forms. Against 10 measured activation energies of H₂'s reaction with dangling bonds and of the H's loss, with zero-point terms, HSE06 was 0.35 eV off on average (16% of their size). That missed our marks, but beat predicting no change between like cases. The others' mean misses were: HISS 0.36 eV (17%), r²SCAN 0.39 eV (18%). At the Si and Ge of a channel, its barriers counted from H₂ in the gas were on average 0.33 eV too low (21%), and its energies to free an H atom 0.48 eV too high (18%). Some of the measured barriers count from H₂ dissolved in the oxide, which could move that first error by 0.1 eV (6%) either way. Those are all in Si, SiGe, SiC or SiO₂, and no other material's, passivant's or step's energy was checked."}], "members": [{"member": "H that leaves", "note": "The step is H in the O vacancy → the vacancy + H on a nearby anion, in a cell of charge +1. In r²SCAN another route's end, with the products placed otherwise, lies 0.54 eV under this one's, so the barrier from there is that much higher.", "HSE06": 0.4, "HISS": 0.32, "r²SCAN": 0.37}, {"member": "H₂", "note": "The step is the O vacancy + H₂ → 2 H on its cations. In HSE06 and r²SCAN the program warned that an end may lie above its minimum, which would make the barrier from it too low. In HSE06 an atom over 5 Å away moves by over 0.4 Å between the ends, so the energies may include a change in the stack itself. In HSE06 the path from the start has to climb at least 1.11 eV out of a well past the top, which is more than its barrier. So no rate is given that way. In HSE06 the path passes a well of at least 1.11 eV, so it is more than one step, and only one of its tops was climbed. In HSE06 the path dips at least 1.11 eV under its end on that side of the top, so the barrier from that dip is higher. In r²SCAN the path from the end has to climb at least 1.07 eV out of a well past the top, which is more than its barrier. So no rate is given that way. In r²SCAN the path passes a well of at least 1.07 eV, so it is more than one step, and only one of its tops was climbed. In r²SCAN the path dips at least 0.80 eV under its start on that side of the top, so the barrier from that dip is higher. The two paths differ in whether Ga11–O264, In38–O224, Zn44–O104, In21–O72, In36–O224, Zn44–O264 and O134–Al179 change, so some of the functionals' spread may come from that."}, {"member": "a proton that strips its H", "note": "The step is H in the O vacancy + H on a nearby anion → the vacancy + H₂, in a cell of charge +2. The two functionals' paths differ, so only the values on HSE06's are given here. In HSE06 the program warned that an end may lie above its minimum, which would make the barrier from it too low. The two paths differ in whether In21–O72, In26–O198, In36–O224, Zn58–O256, Ga16–O198, In36–O242, In38–O224, In39–O72 and Zn48–O67 change, so some of the functionals' spread may come from that. HSE06's end relaxed to another structure than r²SCAN's, with an atom over 0.7 Å away, so their reaction energies and the barriers from there can't be compared."}]}, {"quantity": "the reaction energy, in eV", "methods_and_checks": ["Plane-wave PAW DFT, with waves that fade out about a cutoff of 510 eV and end at 561, the one k-point (¼, ¼, ¼) and 0.01 eV of Gaussian smearing. A learned potential proposed each route, and r²SCAN and HSE06 each relaxed its ends and its elastic band, unless a member's note says otherwise. The other hybrids are single points on HSE06's path, and the other functionals on r²SCAN's. Each member has its own lowest route, so the partner atoms can differ, as well as what the series changes. A route has a start and an end. Each is this route's own local minimum, with the reactants or the products side by side, and their lowest form can lie well under it. Against 10 measured activation energies of H₂'s reaction with dangling bonds and of the H's loss, with zero-point terms, HSE06 was 0.35 eV off on average (16% of their size). That missed our marks, but beat predicting no change between like cases. The others' mean misses were: HISS 0.36 eV (17%), r²SCAN 0.39 eV (18%). At the Si and Ge of a channel, its barriers counted from H₂ in the gas were on average 0.33 eV too low (21%), and its energies to free an H atom 0.48 eV too high (18%). Some of the measured barriers count from H₂ dissolved in the oxide, which could move that first error by 0.1 eV (6%) either way. Those are all in Si, SiGe, SiC or SiO₂, and no other material's, passivant's or step's energy was checked."], "members": [{"member": "H that leaves", "note": "The step is H in the O vacancy → the vacancy + H on a nearby anion, in a cell of charge +1. In r²SCAN another route's end, with the products placed otherwise, lies 0.54 eV under this one's, so the barrier from there is that much higher.", "HSE06": 0.09, "HISS": 0.24, "r²SCAN": 0.23}, {"member": "a proton that strips its H", "note": "The step is H in the O vacancy + H on a nearby anion → the vacancy + H₂, in a cell of charge +2. The two functionals' paths differ, so only the values on HSE06's are given here. In HSE06 the program warned that an end may lie above its minimum, which would make the barrier from it too low. The two paths differ in whether In21–O72, In26–O198, In36–O224, Zn58–O256, Ga16–O198, In36–O242, In38–O224, In39–O72 and Zn48–O67 change, so some of the functionals' spread may come from that. HSE06's end relaxed to another structure than r²SCAN's, with an atom over 0.7 Å away, so their reaction energies and the barriers from there can't be compared."}]}]}